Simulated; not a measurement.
{"formula": "Li6CoO4", "space_group": "P4_2/nmc", "property": "effective masses", "method": {"name": "r²SCAN+U without spin–orbit coupling or phonons, as the bare bands' conductivity masses, averaged over each edge's carriers at 300 K", "program": "The DFT code and BoltzTraP2 26.3.1"}, "notes": ["A carrier's mass is the harmonic mean over directions.", "The distance to the next band is the least at one k-point, among the states within 0.1 eV of the edge.", "The moments are held in their order, which a real crystal may have lost at 300 K. Another order, even of nearly the same energy, can halve or double a heavy mass.", "These masses can depend strongly on the U, and with the same U two codes differed by a quarter in one of our tests. Real carriers in such a crystal may hop as small polarons, which are left out.", "The remaining notes are on the crystal's structure and ground state.", "In our tests on oxides, the gap in r²SCAN with a U missed measured ones by 0.5 eV on average, and was about as often too wide as too narrow.", "r²SCAN+U can choose the wrong magnetic order, or give one to a crystal that really has none."], "caution": "Some of these results are doubtful; see the notes after them.", "structure": {"origin_choice": 2, "cell": {"a": 6.503, "c": 4.622}, "sites": [["Li", "4d", 0.25, 0.25, 0.2055], ["Li", "8f", 0.5318, 0.4682, 0.25], ["Co", "2a", 0.75, 0.25, 0.75], ["O", "8g", 0.25, 0.0142, 0.4666]], "relaxed_in": "r²SCAN+U (U = 2.3 eV on Co)", "starting_structure": "a calculated one from the Materials Project"}, "values": {"electron_mass_mₑ": 3.4, "electron_masses_by_direction_mₑ": {"in the ab plane": 3.2, "along c": 3.8}, "electron_density_of_states_mass_mₑ": 5.4, "effective_density_of_conduction_states_at_300_K_per_cm3": 3.2e+20, "distance_to_the_next_conduction_band_of_its_spin_eV": 0.0, "hole_mass_mₑ": 5.8, "hole_masses_by_direction_mₑ": {"in the ab plane": 5.2, "along c": 7.5}, "hole_density_of_states_mass_mₑ": 4.7, "effective_density_of_valence_states_at_300_K_per_cm3": 2.6e+20, "distance_to_the_next_valence_band_of_its_spin_eV": 0.1}, "ground_state": {"method": "r²SCAN+U", "program": "dft", "energy_above_hull_meV_per_atom": 0, "magnetic_order": "antiferromagnetic"}, "notes_on_the_results": {"notes": ["Two bands of one spin meet at the conduction bottom.", "The magnetic cell is twice as large as the crystal's primitive cell. That folds the bands, so the next band can be the same one, brought from another wavevector.", "The remaining notes are on the crystal's structure and ground state.", "The lowest calculated mixture of competing phases rests on the fitted energy of Co, with which that metal's compounds are usually off by 0.1 eV for each of its atoms, and seldom by over 0.3. Alloys and other metal-rich compounds of Co are left out in r²SCAN+U, and one of them might lower the mixture."], "on_the_method": {"known_error": "We have no test on magnets or on bands as narrow as its electrons' and holes', whose masses depend strongly on the functional and the U, and whose real carriers often hop as small polarons."}}, "run_times": {"this_property": ["r²SCAN+U single point with band energies, 5 runs (44 atoms, 96 k-points, spin-polarised): from 25 s (bands at 32 k-points) to 2.2 min (bands at 320 k-points) on 16 vCPUs (AMD EPYC), summing to 6.5 min.", "BoltzTraP2, band interpolation and Boltzmann transport (44 atoms, 20 bands, 332 irreducible k-points): 13 s on 4 vCPUs (AMD EPYC).", "Together these used 1.7 vCPU-hours."]}}